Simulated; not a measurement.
{"formula": "Ta2Si2O8(SO4)", "space_group": "Cc", "property": "Bader charges", "method": {"name": "r²SCAN, with Bader's analysis of the density", "program": "our DFT code", "known_error": "In our tests on over 100 crystals, our DFT code's and VASP's mean charges of an element differed by 0.01 e in the median, and by about 0.3 e at most, in perchlorates, where our DFT code's match a calculation with all the electrons."}, "notes": ["Sites are numbered by element in the order of the structure's list, and are given only where an element's atoms differ by 0.05 e or more.", "A Bader charge is not an oxidation state: in a salt it's usually smaller, and in an alloy it also counts how the atoms share the space.", "Our own script averages the atoms' charges, and gives any maximum of the density on a bond between two like atoms of a non-metal or metalloid to those atoms.", "The values leave out spin–orbit coupling.", "The remaining notes are on the crystal's structure and ground state.", "In a wide-gap oxide of Ti, V, Nb, Ta, Mo or W, the gap in r²SCAN is typically 0 to 15% below the measured edge of absorption, by our tests.", "With spin–orbit coupling a gap in r²SCAN is usually too narrow, so it needn't be nearer the real one than the gap without."], "structure": {"cell": {"a": 15.295, "b": 8.789, "c": 9.108, "beta": 125.2}, "sites": [["Ta", "4a", 0, 0.2338, 0], ["Ta", "4a", 0.2235, 0.2521, 0.661], ["Si", "4a", 0.1112, 0.0331, 0.8299], ["Si", "4a", 0.2488, 0.3907, 0.3332], ["S", "4a", 0.4671, 0.1056, 0.8317], ["O", "4a", 0.0338, 0.1404, 0.8558], ["O", "4a", 0.0303, 0.0684, 0.1513], ["O", "4a", 0.0641, 0.3307, 0.4928], ["O", "4a", 0.137, 0.326, 0.1612], ["O", "4a", 0.1807, 0.0779, 0.4996], ["O", "4a", 0.183, 0.139, 0.795], ["O", "4a", 0.2527, 0.3625, 0.5123], ["O", "4a", 0.2539, 0.4286, 0.8042], ["O", "4a", 0.3489, 0.3037, 0.3547], ["O", "4a", 0.3766, 0.1807, 0.8228], ["O", "4a", 0.4591, 0.0581, 0.3514], ["O", "4a", 0.4605, 0.1338, 0.6683]], "relaxed_in": "r²SCAN", "starting_structure": "a calculated one from the Materials Project"}, "values": {"mean_charges_e": {"Ta": 3.14, "Si": 3.35, "S": 4.18, "O": -1.43}, "charges_of_unlike_sites_e": {"O1": -1.39, "O2": -1.41, "O3": -1.42, "O4": -1.45, "O5": -1.48, "O6": -1.46, "O7": -1.45, "O8": -1.43, "O9": -1.44, "O10": -1.38, "O11": -1.41, "O12": -1.42}, "mean_basin_volumes_Å3": {"Ta": 9.1, "Si": 2.8, "S": 3.4, "O": 16.8}}, "ground_state": {"method": "r²SCAN", "program": "our DFT code", "energy_above_hull_meV_per_atom": 0, "magnetic_order": "none"}, "notes_on_the_results": {"notes": ["The basins leave out 8% of the cell, where the density is under 0.001 electrons per bohr³."]}, "run_times": {"this_property": ["Our DFT code, r²SCAN single point with Bader charges (34 atoms, 72 k-points): 25 s on 16 vCPUs (AMD EPYC)."]}}